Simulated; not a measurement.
{"formula": "Bi2MoO6", "space_group": "Pbca", "property": "orbital make-up of the electronic states", "method": {"name": "r²SCAN, with Löwdin's projections of the states", "program": "our DFT code", "known_error": "In our tests on 61 crystals, our DFT code and VASP agreed within 0.05 eV on a centre and 1 point on a share nine times in ten, but another choice of orbitals often changes a share by 10 to 60% of itself, and typically moves a centre by 0.1 eV, or by 0.3 for an early metal's d and 0.7 for a metal's p."}, "notes": ["Our DFT code projects the states on free atoms' orbitals, made orthogonal by Löwdin's method, and our own script averages over energy, so counts and shares are approximate.", "A shell's centre is the mean energy of the middle 80% of its filled states, over all its element's atoms, and its marks are the means around their 10% and 90% points. Its count includes its share of the bonds, so a formally empty shell has one too.", "What a shell has below the lowest energy that is counted, as in the 2s bands of N, O and F, is left out, so its count can be short.", "Energies are from the valence-band top, and states are counted down to −12 eV, or −17 for Bi 6s. A shell may have gaps between its marks, so its centre is a mean and needn't be a level. Weight in a distant band can pull a mark far out, and the centre too.", "The shares of the highest filled and the lowest empty state are means over any states that are degenerate with them. Those within 0.3 eV can differ, since a flatter band nearby can outweigh that state.", "The rest of the states lies in shells that aren't named, such as most elements' outer s, or in no orbital, as between the atoms. Most metals' empty p shells aren't projected on, so their neighbours' counts and shares take in part of that weight.", "These states are calculated without spin–orbit coupling, which would split Bi 6p."], "caution": "The crystal's structure or ground state is in some doubt; see the notes after the results.", "values": {"filled_shells": {"Bi 6s": {"electrons_per_atom": 1.8, "centre_eV": -7.92, "lower_mark_eV": -9.8, "upper_mark_eV": -0.8}, "Bi 6p": {"electrons_per_atom": 1.3, "centre_eV": -3.33, "lower_mark_eV": -5.2, "upper_mark_eV": -1.1}, "Mo 4d": {"electrons_per_atom": 3.3, "centre_eV": -4.38, "lower_mark_eV": -6.2, "upper_mark_eV": -2.2}, "O 2p": {"electrons_per_atom": 4.9, "centre_eV": -2.49, "lower_mark_eV": -5.4, "upper_mark_eV": -0.6}}, "shares_within_0.3_eV_of_the_valence_band_top_percent": {"O 2p": 79, "Bi 6s": 13, "Bi 6p": 5, "Mo 4d": 1, "the rest": 2}, "shares_within_0.3_eV_of_the_conduction_band_bottom_percent": {"Mo 4d": 79, "O 2p": 19, "Bi 6p": 1, "the rest": 1}, "shares_of_the_highest_filled_state_percent": {"O 2p": 77, "Bi 6s": 15, "Bi 6p": 5, "Mo 4d": 1, "the rest": 2}, "shares_of_the_lowest_empty_state_percent": {"Mo 4d": 82, "O 2p": 15, "Bi 6p": 2, "the rest": 1}}, "structure": {"cell": {"a": 5.366, "b": 5.353, "c": 16.778}, "sites": [["Bi", "8c", 0.0207, 0.0619, 0.3272], ["Mo", "4a", 0, 0, 0], ["O", "8c", 0.0707, 0.5028, 0.3905], ["O", "8c", 0.2126, 0.7185, 0.0166], ["O", "8c", 0.2418, 0.705, 0.7503]], "relaxed_in": "r²SCAN", "starting_structure": "a calculated one from the Alexandria database"}, "ground_state": {"method": "r²SCAN", "program": "our DFT code", "energy_above_hull_meV_per_atom": 56, "magnetic_order": "none"}, "notes_on_the_results": {"notes": ["The remaining notes are on the crystal's structure and ground state.", "The crystal lies 56 meV per atom above another structure of this formula, a measured one (COD 9011351) in space group Pca2_1.", "The ground state's band edges weren't searched for again with spin–orbit coupling, so its gap with that may be too wide.", "In r²SCAN, a gap as narrow as this crystal's is often half the real one, or less."]}, "run_times": {"this_property": ["Our DFT code, r²SCAN single point with density of states (36 atoms, 108 k-points, 484-point k-mesh for the density of states): 82 s on 16 vCPUs (AMD EPYC)."]}}